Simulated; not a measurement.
{"formula": "Sr4AmTi5O15", "space_group": "C2/m", "property": "band gap", "method": {"name": "HSE06, without phonons or spin–orbit coupling", "program": "our DFT code", "known_error": "We have no test on such magnets, and in our tests on four magnetic dioxides of actinides HSE06 missed the measured gap by 0.3 eV on average."}, "notes": ["Whether the gap is direct is left open, since the calculated cell is nearly 5 copies of a smaller one, whose bands it folds together.", "With americium this gap may depend on the code: in our one test, of its diiodide, VASP's was 0.4 eV narrower than our DFT code's.", "HSE06 with spin–orbit coupling isn't set up here for magnets.", "Spin–orbit coupling, which is left out, splits a partly filled f shell, and may change this gap markedly.", "The remaining notes are on the crystal's structure and ground state.", "Nearly all the compounds of Am from which the hull is built are copies of like elements' compounds, so a missing competing phase is likelier than usual.", "A partly filled 5f shell has several states in r²SCAN, and a calculation can end in one that is up to 0.1 eV per atom above the lowest, with another gap and another ranking of the magnetic orders. In our tests against measurement, r²SCAN bound trivalent americium too weakly, by about 0.8 eV for each Am atom, and tetravalent by 0.4. So it can make americium divalent where it really isn't.", "The ground state's moments on americium are the spins alone, without the orbital moments that spin–orbit coupling brings. In trivalent americium, the usual kind, the orbital moment cancels the spin, so americium may really have no moment.", "r²SCAN puts the filled 5f levels of americium too high and the empty ones too low, which can close a gap, and then makes its magnetic order unreliable.", "r²SCAN+U can choose the wrong magnetic order, or give one to a crystal that really has none."], "caution": "The crystal's structure or ground state is in some doubt; see the notes after the results.", "structure": {"cell": {"a": 16.596, "b": 5.53, "c": 6.777, "beta": 105.79}, "sites": [["Sr", "4i", 0.2001, 0, 0.8], ["Sr", "4i", 0.3997, 0, 0.5997], ["Am", "2a", 0, 0, 0], ["Ti", "2c", 0, 0, 0.5], ["Ti", "4i", 0.2, 0, 0.3005], ["Ti", "4i", 0.3998, 0, 0.1], ["O", "2b", 0, 0.5, 0], ["O", "4f", 0.25, 0.25, 0.5], ["O", "4i", 0.0998, 0, 0.4], ["O", "4i", 0.2995, 0, 0.1979], ["O", "8j", 0.0495, 0.249, 0.7019], ["O", "8j", 0.1485, 0.2486, 0.1002]], "relaxed_in": "r²SCAN+U (U = 1.4 eV on Ti)", "starting_structure": "a guess, made by putting other elements into another crystal's structure, with its cell estimated from like compounds, by learned potentials and a fit to DFT's volumes"}, "values": {"band_gap_eV": 0.07, "gap_type": null, "least_direct_gap_eV": null, "band_gap_with_spin_orbit_eV": null, "sizes_of_the_largest_moments_within_atomic_spheres_μB": {"Am": 6.3}}, "ground_state": {"method": "r²SCAN+U", "program": "our DFT code", "energy_above_hull_meV_per_atom": 3, "band_gap_eV": 0.0, "band_gap_with_spin_orbit_eV": 0.0, "magnetic_order": "ferromagnetic", "kind_of_order_is_decided_in_this_method": false}, "notes_on_the_results": {"notes": ["The remaining notes are on the crystal's structure and ground state.", "The magnetic order is undecided, since the lowest states are too close to rank with confidence.", "The crystal comes out as a metal with its U, which suits insulators: a U favours moments, and an order of charges or orbitals that would open a gap can be missed.", "Spin–orbit coupling takes the ground state's density of states at the Fermi level from 0.17 to 0.25 per eV per atom."]}, "run_times": {"this_property": ["Our DFT code, HSE06 single point with band energies, 2 runs (25 atoms, 60 k-points, spin-polarised): 16 min (bands at 10 k-points) and 24 min (bands at 5 k-points) on 16 vCPUs.", "Our DFT code, HSE06 single point with band energies (25 atoms, 60 k-points, bands at 10 k-points, spin-polarised): 10 min on 32 vCPUs (Intel Xeon).", "Our DFT code, PBEsol+U single point, 2 runs (25 atoms, 9 k-points, spin-polarised): 23 to 28 s each on 4 vCPUs (Intel Xeon).", "Our DFT code, PBEsol+U search for the lowest filling of the orbitals (25 atoms, 9 k-points, spin-polarised, light settings): 21 s on 4 vCPUs (Intel Xeon).", "Together these used 16 vCPU-hours."]}}